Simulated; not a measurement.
{"material": "amorphous SiO₂/largely crystalline HfO₂ with an oxide layer of 75% Te and 25% Sr", "family": "dipole layers between amorphous silica and largely crystalline hafnia", "design": {"dopant": "Sr", "codopant": "Te", "share": 75}, "added_cations_1e14_per_cm2": {"Sr": 1.81, "Te": 5.44}, "method": "Learned potentials made this structure. NEP89 quenched the two films, and PET-MAD relaxed them, and then, with every mass set to 25 u, melted the middle of the stack at 5000 K, held it at 3200 K for 4.5 ps, cooled it to 1400 K in 9 ps and then to 100 K, and relaxed it. r²SCAN at 500 eV (PAW, Γ point, dipole correction) then relaxed it for up to 12 steps, towards 0.12 eV/Å. Atoms tagged 0 stayed where the potentials put them, and those tagged 2 moved as one body. The undoped stacks' and crystalline oxides' values were calculated beforehand in the DFT code, with the same PAW files. A threshold shift is the vacuum step of a blank, which is the same stack with a layer of HfO₂, less this stack's.", "check_against_measurements": "This method missed its check: for six elements, differences between mean shifts were 0.32 V off, where 0.25 was allowed and predicting no change gives 0.44. That supports a large change's direction, and not its size. The other quantities are unchecked. Measured with Sr alone, in other stacks: the most negative of five caps of unknown dose (Kirsch et al., Applied Physics Letters, 2008), whose shifts were 0.25 to 0.6 V in size (Sivasubramani et al., VLSI Symposium 2007). No measured shift was compared for Te.", "limits": "There is no silicon channel, gate metal or fixed charge, and the layer was put at the interface by hand. The potentials have no explicit long-range electrostatics. PET-MAD's energies favour large dipoles more than r²SCAN's do, so it probably exaggerates differences between layers. The slab's free faces can set its gap. The melt's height is fixed by an assumed volume for each oxide, which the added thickness mostly repeats.", "note": "This is one small glass. Its step scatters from glass to glass by 0.6 to 1.2 V, depending on the layer, so only the mean of many is a prediction. A state's shares are as the DFT code divides it among the atoms, and another division would give other shares.", "zero_of_the_shifts": "The blank only adds HfO₂ to HfO₂, which should shift nothing, yet its vacuum step lies 0.26 ± 0.05 V from that of the stack with no layer, for an unknown cause. So the zero of these shifts is unsure by about that much, and those from the blank were mostly more negative than the measured ones.", "threshold_shift_of_all_cells_V": {"mean": -0.873, "standard_error": 0.079, "cells": 127, "mean_from_the_stack_with_no_layer": -0.61}, "r2SCAN": {"vacuum_step_hafnia_less_silica_eV": 0.194, "slab_gap_eV": 3.019, "highest_filled_state_shares": {"Si": 0.0, "O": 0.94, "Hf": 0.06, "Te": 0.0, "Sr": 0.0}, "lowest_empty_state_shares": {"Si": 0.0, "O": 0.42, "Hf": 0.09, "Te": 0.49, "Sr": 0.0}, "threshold_shift_V": -0.591, "largest_force_left_eV_per_angstrom": 1.129, "dopants": {"Sr": {"effective_coordination_number": 5.0, "oxygen_bond_angstrom": 2.485, "share_of_its_oxygens_on_Si": 0.78, "share_of_its_oxygens_on_Hf": 0.33}, "Te": {"effective_coordination_number": 3.09, "oxygen_bond_angstrom": 1.91, "share_of_its_oxygens_on_Si": 0.21, "share_of_its_oxygens_on_Hf": 0.68}}, "Si_O_Si_bridges": 40, "oxygens_on_one_Si": 15, "O_O_bonds": 0}, "structure_from_the_learned_potentials": {"cell_angstrom": [10.5, 10.5, 31.0], "elements": "Si O O Si Si Si Si O O Si Si O Si O O O O O O Si O O Si O O O O Si O Si O Si O O O O O O Si O O O Si O Si O Si Si O Si O Si Si O O Si O O O O O O O Si O Si O O O O O O O O O O Hf O O O O O O Hf Hf O Hf Hf Hf Hf O Hf O O Hf Hf Hf O O O O O O Hf Hf O O O O O O O Hf O O Hf O O O O O Hf O Hf O O O O O O O Hf O Hf O Hf Hf O O O Hf O Hf Hf O O Te Te O O O O Sr Sr Te O O Te Te O Te O O O O O", "tags": "1110011111001010100011011001101010001010101110000111001010011011011101011112112112111111121112112111212211211121221112212111221212211211211122111111111111111111111111", "positions_angstrom": [[5.808, 0.706, 17.852], [3.083, 5.221, 10.267], [6.023, 8.564, 11.714], [3.596, 3.694, 6.708], [5.059, 10.08, 8.528], [7.154, 4.489, 12.299], [3.243, 6.156, 11.6], [0.712, 4.146, 11.748], [2.744, 6.324, 18.738], [0.827, 7.77, 12.731], [6.963, 6.134, 8.295], [6.933, 4.547, 8.586], [9.565, 9.49, 11.096], [4.485, 0.013, 5.317], [6.114, 3.713, 13.285], [4.47, 0.942, 7.832], [1.523, 8.796, 13.812], [0.477, 1.61, 7.975], [4.698, 9.013, 7.38], [1.615, 8.083, 7.167], [4.021, 5.427, 12.738], [10.432, 5.887, 9.436], [4.222, 6.594, 6.661], [9.339, 3.737, 9.925], [7.074, 3.583, 10.955], [10.227, 4.294, 7.317], [6.672, 10.283, 8.694], [4.488, 8.862, 11.244], [2.227, 0.972, 13.724], [5.058, 1.201, 6.314], [4.583, 5.838, 16.776], [3.952, 9.093, 5.916], [9.872, 10.371, 9.77], [4.401, 7.62, 5.38], [2.312, 8.982, 5.958], [0.42, 6.954, 7.094], [10.374, 4.731, 15.165], [8.428, 6.353, 7.593], [3.19, 3.759, 9.642], [5.656, 6.439, 7.403], [10.051, 7.078, 13.482], [4.059, 3.789, 8.255], [2.734, 9.906, 13.645], [3.472, 2.548, 10.56], [7.806, 3.498, 9.495], [4.502, 2.638, 5.864], [7.608, 0.792, 7.795], [0.862, 3.185, 7.792], [8.03, 2.126, 8.667], [7.086, 7.488, 11.118], [6.89, 1.468, 20.799], [0.207, 4.507, 10.316], [9.959, 5.845, 7.833], [2.048, 3.235, 6.692], [8.482, 8.283, 11.011], [10.395, 0.1, 8.229], [6.769, 7.037, 9.606], [1.39, 3.783, 9.219], [3.802, 5.15, 6.059], [4.429, 9.798, 9.943], [3.88, 7.452, 10.862], [8.996, 0.065, 7.366], [7.048, 6.102, 12.014], [6.332, 2.362, 14.256], [0.916, 9.347, 7.968], [8.55, 0.296, 13.768], [9.12, 0.012, 12.267], [3.602, 9.622, 12.33], [6.688, 1.162, 6.479], [1.792, 6.663, 12.15], [2.917, 7.122, 7.576], [1.712, 2.582, 16.043], [1.368, 0.894, 21.526], [9.403, 3.237, 20.725], [6.532, 3.874, 21.29], [6.862, 0.446, 25.683], [7.51, 6.518, 18.19], [7.768, 9.41, 14.276], [8.792, 6.222, 24.042], [3.911, 5.471, 21.019], [5.824, 10.175, 19.142], [10.056, 4.182, 23.301], [8.141, 8.503, 19.051], [3.314, 1.211, 15.598], [9.756, 7.746, 19.924], [3.075, 0.806, 19.373], [7.508, 2.984, 19.716], [4.772, 9.209, 20.736], [0.245, 2.547, 22.233], [5.39, 6.023, 24.552], [6.657, 8.799, 21.475], [5.79, 2.297, 22.53], [3.679, 7.898, 22.083], [3.703, 9.614, 24.51], [1.52, 10.205, 19.841], [10.436, 6.124, 22.789], [7.729, 7.801, 23.336], [4.056, 0.08, 21.816], [4.948, 1.538, 14.255], [1.09, 8.499, 21.101], [6.775, 5.024, 25.526], [2.217, 7.572, 16.51], [0.495, 7.723, 23.806], [5.622, 10.065, 24.492], [2.507, 6.924, 20.653], [6.3, 6.369, 22.734], [7.536, 2.889, 23.593], [9.266, 7.703, 21.955], [0.488, 8.857, 18.499], [0.571, 1.397, 18.995], [2.114, 2.686, 23.427], [9.102, 3.397, 18.164], [2.867, 0.757, 23.255], [6.188, 8.093, 24.662], [3.143, 8.672, 19.632], [10.376, 4.54, 19.426], [8.414, 1.018, 18.796], [6.508, 0.478, 22.875], [4.748, 4.309, 23.529], [4.406, 0.687, 17.13], [3.636, 6.754, 25.054], [3.107, 4.2, 22.512], [9.627, 6.229, 18.407], [7.703, 10.131, 20.238], [8.671, 9.48, 23.954], [10.015, 1.014, 23.398], [3.79, 3.597, 18.136], [9.027, 2.61, 25.632], [0.48, 6.087, 20.696], [1.963, 5.848, 23.02], [4.583, 1.5, 24.079], [6.044, 5.731, 20.809], [7.318, 5.299, 16.613], [8.304, 1.138, 24.513], [6.476, 4.682, 18.881], [10.345, 9.52, 22.708], [8.429, 4.265, 24.727], [1.49, 3.684, 20.965], [9.611, 9.958, 20.782], [4.01, 2.742, 21.311], [2.586, 7.881, 23.81], [1.581, 9.812, 23.558], [2.802, 2.687, 19.658], [5.786, 4.034, 16.975], [6.177, 2.249, 18.228], [6.793, 2.869, 15.691], [2.548, 4.208, 16.692], [0.831, 8.834, 16.526], [7.386, 7.892, 16.566], [7.468, 1.48, 13.514], [0.427, 8.741, 11.506], [1.656, 10.48, 16.677], [3.678, 3.129, 12.774], [0.201, 2.681, 13.732], [6.42, 9.11, 15.578], [5.528, 7.134, 19.236], [4.065, 3.41, 15.691], [9.796, 1.656, 17.641], [3.958, 7.358, 17.712], [7.984, 6.184, 20.275], [9.025, 5.782, 14.547], [1.356, 3.842, 18.392], [3.637, 9.779, 14.962], [9.672, 0.76, 14.77], [6.878, 0.092, 16.709], [8.591, 4.438, 13.144]]}, "structure_after_r2SCAN": {"cell_angstrom": [10.5, 10.5, 31.0], "elements": "Si O O Si Si Si Si O O Si Si O Si O O O O O O Si O O Si O O O O Si O Si O Si O O O O O O Si O O O Si O Si O Si Si O Si O Si Si O O Si O O O O O O O Si O Si O O O O O O O O O O Hf O O O O O O Hf Hf O Hf Hf Hf Hf O Hf O O Hf Hf Hf O O O O O O Hf Hf O O O O O O O Hf O O Hf O O O O O Hf O Hf O O O O O O O Hf O Hf O Hf Hf O O O Hf O Hf Hf O O Te Te O O O O Sr Sr Te O O Te Te O Te O O O O O", "tags": "1110011111001010100011011001101010001010101110000111001010011011011101011112112112111111121112112111212211211121221112212111221212211211211122111111111111111111111111", "positions_angstrom": [[6.522, 1.345, 18.07], [3.19, 5.317, 10.275], [6.361, 8.704, 11.532], [3.596, 3.694, 6.708], [5.059, 10.08, 8.528], [7.529, 4.65, 12.3], [3.264, 5.935, 11.816], [0.81, 4.448, 11.651], [3.539, 6.988, 19.004], [1.178, 8.049, 12.879], [6.963, 6.134, 8.295], [6.933, 4.547, 8.586], [9.806, 9.565, 11.159], [4.485, 0.013, 5.317], [6.537, 4.009, 13.402], [4.47, 0.942, 7.832], [2.082, 9.067, 13.807], [0.477, 1.61, 7.975], [4.698, 9.013, 7.38], [1.615, 8.083, 7.167], [3.725, 4.808, 12.793], [10.441, 5.96, 9.403], [4.222, 6.594, 6.661], [9.37, 3.786, 9.883], [7.173, 3.64, 11.013], [10.227, 4.294, 7.317], [6.672, 10.283, 8.694], [4.744, 8.765, 11.327], [3.012, 1.244, 13.78], [5.058, 1.201, 6.314], [5.399, 6.499, 17.015], [3.952, 9.093, 5.916], [9.964, 10.41, 9.782], [4.401, 7.62, 5.38], [2.312, 8.982, 5.958], [0.42, 6.954, 7.094], [10.793, 5.078, 15.12], [8.428, 6.353, 7.593], [3.18, 3.828, 9.66], [5.656, 6.439, 7.403], [10.383, 7.536, 13.743], [4.059, 3.789, 8.255], [3.324, 10.135, 13.744], [3.386, 2.587, 10.563], [7.832, 3.511, 9.496], [4.502, 2.638, 5.864], [7.608, 0.792, 7.795], [0.862, 3.185, 7.792], [8.03, 2.126, 8.667], [7.384, 7.57, 11.027], [7.667, 2.152, 21.026], [0.22, 4.596, 10.256], [9.959, 5.845, 7.833], [2.048, 3.235, 6.692], [8.84, 8.252, 10.992], [10.395, 0.1, 8.229], [6.906, 7.121, 9.553], [1.39, 3.783, 9.219], [3.802, 5.15, 6.059], [4.439, 9.484, 9.891], [4.229, 7.252, 11.503], [8.996, 0.065, 7.366], [7.256, 6.207, 11.924], [6.953, 2.815, 14.499], [0.916, 9.347, 7.968], [9.248, 0.811, 13.737], [9.244, 0.112, 12.251], [4.198, 9.895, 12.394], [6.688, 1.162, 6.479], [1.964, 6.744, 12.394], [2.917, 7.122, 7.576], [2.669, 3.066, 16.184], [2.065, 1.52, 21.762], [10.209, 3.911, 20.921], [7.36, 4.568, 21.518], [7.662, 1.129, 25.927], [8.267, 7.192, 18.402], [8.788, 10.037, 14.77], [9.592, 6.905, 24.287], [4.667, 6.118, 21.242], [6.549, 10.862, 19.39], [10.856, 4.865, 23.546], [8.94, 9.192, 19.192], [3.946, 1.437, 15.771], [10.476, 8.373, 20.183], [3.732, 1.64, 19.554], [8.291, 3.652, 19.935], [5.543, 9.863, 20.988], [1.044, 3.225, 22.481], [6.189, 6.705, 24.797], [7.446, 9.49, 21.695], [6.606, 2.988, 22.77], [4.469, 8.555, 22.317], [4.502, 10.297, 24.755], [2.278, 10.899, 20.058], [11.235, 6.805, 23.042], [8.528, 8.483, 23.581], [4.806, 0.766, 22.018], [5.628, 1.898, 14.631], [1.856, 9.169, 21.354], [7.574, 5.707, 25.771], [2.89, 8.017, 16.752], [1.294, 8.406, 24.051], [6.422, 10.748, 24.737], [3.258, 7.621, 20.882], [7.087, 7.055, 22.97], [8.336, 3.572, 23.838], [10.059, 8.356, 22.214], [1.312, 9.364, 18.784], [1.172, 1.804, 19.021], [2.914, 3.368, 23.672], [9.924, 4.017, 18.357], [3.666, 1.44, 23.5], [6.987, 8.776, 24.907], [3.9, 9.4, 19.884], [11.248, 5.145, 19.617], [9.071, 1.71, 18.989], [7.307, 1.161, 23.12], [5.548, 4.992, 23.774], [5.134, 1.166, 17.317], [4.435, 7.437, 25.299], [3.905, 4.893, 22.785], [10.366, 6.823, 18.682], [8.462, 10.791, 20.431], [9.47, 10.163, 24.198], [10.814, 1.697, 23.642], [4.657, 4.313, 18.299], [9.826, 3.292, 25.876], [1.258, 6.727, 20.927], [2.762, 6.531, 23.265], [5.382, 2.183, 24.324], [6.807, 6.406, 21.053], [8.167, 5.948, 16.824], [9.104, 1.821, 24.758], [7.29, 5.358, 19.099], [11.151, 10.207, 22.939], [9.228, 4.948, 24.972], [2.305, 4.328, 21.183], [10.343, 10.59, 21.013], [4.85, 3.429, 21.61], [3.385, 8.564, 24.055], [2.38, 10.495, 23.803], [3.743, 3.507, 19.899], [6.609, 4.677, 17.15], [6.884, 2.904, 18.413], [7.597, 3.506, 15.782], [3.45, 4.724, 16.792], [1.504, 9.234, 16.843], [7.701, 8.519, 16.858], [7.971, 1.84, 13.684], [0.74, 8.958, 11.614], [2.331, 10.9, 16.797], [4.725, 2.621, 12.379], [1.432, 3.331, 13.698], [7.191, 9.882, 15.74], [6.239, 7.806, 19.467], [5.027, 4.128, 15.889], [10.41, 2.255, 17.766], [4.749, 7.987, 17.94], [8.68, 6.983, 20.518], [9.375, 6.007, 14.505], [2.204, 4.37, 18.59], [4.208, 10.002, 15.083], [10.569, 1.446, 14.268], [7.647, 0.778, 16.966], [9.006, 4.708, 12.994]]}, "run_times": ["melt and quench of 2 cells with the learned potential PET-MAD, 64 runs (166 atoms): 2,461 to 4,590 s each on 4 vCPUs (AMD EPYC, Intel Xeon).", "r²SCAN relaxation, 128 runs (166 atoms): 135 to 1,340 s each on 16 vCPUs (AMD EPYC, Intel Xeon).", "HSE06 single point, 3 runs (166 atoms): 553 to 999 s each on 16 vCPUs (AMD EPYC, Intel Xeon)."]}